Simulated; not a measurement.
{"formula": "Na3Sn2ClF6", "space_group": "R-3c", "property": "relaxed structure and ground state", "method": {"name": "vdW-DF2", "program": "VASP 6.6.1", "in_general": "The crystal is relaxed with density functional theory in VASP, a plane-wave PAW code, using vdW-DF2, a nonlocal van der Waals functional, with spin. DFT starts from a learned potential's guess (PET-MAD or PET-OMat) where that lies near the starting structure, and from the starting structure too where the guess goes far. A few collinear magnetic orders are tried wherever a moment survives, and the relaxation keeps the starting symmetry unless such an order lowers it. All this is at 0 K, for perfectly ordered crystals, without zero-point energy, spin–orbit coupling or a Hubbard U. VASP gives the energies, forces and stresses, and our own optimiser moves the atoms and the cell, with the stress corrected for the finite cutoff."}, "values": {"volume_Å3_per_atom": 18.46, "density_g_per_cm3": 3.42, "formation_energy_eV_per_atom": -2.651, "band_gap_eV": 3.3, "least_direct_gap_eV": 3.48, "magnetic_order": "none"}, "structure": {"cell": {"a": 5.815, "c": 45.385}, "sites": [["Na", "6b", 0, 0, 0], ["Na", "12c", 0, 0, 0.1837], ["Sn", "12c", 0, 0, 0.1095], ["Cl", "6a", 0, 0, 0.25], ["F", "36f", 0.0372, 0.4084, 0.3073]], "relaxed_in": "vdW-DF2", "starting_structure": "a calculated one from the Materials Cloud three-dimensional crystals database, as copied in the data set Massive Atomic Diversity", "before_relaxation": {"space_group": "R-3c", "cell": {"a": 5.726, "c": 43.025}, "sites": [["Na", "6b", 0, 0, 0], ["Na", "12c", 0, 0, 0.1845], ["Sn", "12c", 0, 0, 0.1072], ["Cl", "6a", 0, 0, 0.25], ["F", "36f", 0.0418, 0.4178, 0.3062]]}}, "notes_on_the_results": {"notes": ["Relaxed Na₃Sn₂ClF₆: space group R-3c, 24 atoms in the primitive cell, 18.46 Å³ per atom, 3.42 g/cm³", "Neighbours: Na1 has 6 F at 2.30 Å [NaF₆ octahedron, angles 84 to 96°]. Na2 has 6 F (3 at 2.31 and 3 at 2.54 Å) and 1 Cl at 3.01 Å. Sn has 3 F at 2.15 Å [SnF₃ trigonal pyramid]. Cl has 2 Na at 3.01 Å (180° apart). F has 1 Sn at 2.15 Å and 3 Na (1 at 2.30, 1 at 2.31 and 1 at 2.54 Å). The shortest Na–Sn distance is 3.37 Å and Na–Na 3.45 Å.", "Formation energy: −2.651 eV per atom, from bcc Na (space group Im-3m), grey Sn (space group Fd-3m), Cl₂ molecules and F₂ molecules.", "Magnetism: no moments survive from a start with parallel spins.", "Band gap (vdW-DF2): 3.30 eV, indirect, from the zone-boundary point k = (0, 0.5, 1) to a point near k = (0.33, 0.33, 0.36). The least direct gap is 3.48 eV, at a point near k = (0.2, 0.4, 1). Here k is in the reciprocal axes of the conventional cell."]}, "run_times": {"this_calculation": ["The learned potential PET-MAD, first guess at the structure, which DFT may not use (24 atoms): 10 s on 4 vCPUs (Intel Xeon).", "VASP, vdW-DF2 single point, 2 runs (24 atoms): 85 s (50 k-points) and 94 s (16 k-points, spin-polarised, light settings) on 32 vCPUs (AMD EPYC).", "The learned potential PET-OMat, finite-difference Hessian to precondition DFT's relaxation (24 atoms): 10 s on 4 vCPUs (Intel Xeon).", "VASP, vdW-DF2 relaxation (24 atoms, 16 k-points, 5 steps): 4.0 min on 32 vCPUs (Intel Xeon).", "VASP, vdW-DF2 single point with band energies (24 atoms, 25 k-points, bands at 62 k-points): 7.2 min on 32 vCPUs (AMD EPYC).", "Together these used 7.6 vCPU-hours."]}}